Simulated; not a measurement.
{"what": "Modifying a surface, as before an etch: added O, on 4H-SiC(000-1), with one H on each top C atom", "coverage": "12 O atoms in the cell, which is 12.2 per nm², or 1 for each (1×1) cell of the unreconstructed face", "series": "The coverage changes, through 1, 2, 6, 12 and 24 in the cell.", "method": "Plane-wave PAW DFT in our DFT code, with a smooth cutoff centred on 570 eV, a Γ-centred 3×3 mesh, a dipole correction, and Gaussian smearing of 0.02 eV, extrapolated to zero. Slabs and gases were relaxed in r²SCAN+rVV10. RPBE, rev-vdW-DF2 and HSE06 are single points on the r²SCAN+rVV10 structures and lattice, and of those only rev-vdW-DF2 has dispersion. The cell keeps the untreated lattice, so a modified layer can be strained. Energies have no zero-point, thermal or spin–orbit terms, and none is a barrier. Each slab's energy had a search for lower electronic states, spin-polarised ones included (a lighter one in HSE06). Each gas is the lowest of a few shapes, in each functional's own lowest spin, which needn't be the measured ground state.", "starting_surface": "C₄₈H₂₄Si₄₈, over 98.3 Å². The slab was cut from the bulk crystal, with 4 bilayers and an H-capped back. The lowest bilayer and its H are held. It ends on a hexagonally stacked bilayer, which is one of this polytype's two sorts of terrace.", "search": "Basin hopping with short anneals, on the learned potentials PET-MAD-XS and PET-MAD-S (1.6), which have no spin, tried 28,049 structures, with the added atoms on the surface, in its bonds and beneath it. From the lowest, 200 more were tried on another learned potential. The lowest structures at a neighbouring coverage (after a further search) were also tried here, first on a learned potential. The surface's own atoms could move, but none was added or lost. A structure didn't count if a molecule had come off, if two like added atoms had bonded, if one lay among the held atoms, or if it stood over 6 Å above the starting top. DFT calculated 10 of them and relaxed 2, with PET-MAD-S choosing the optimiser's steps. The lowest in this cell needn't be the real surface's form, nor one that it can reach.", "known_errors": "This kind's check against measurements passed for structures, and missed for energies and levels. In r²SCAN+rVV10, 25 bond lengths of adatoms on metals, Si and Ge were off by a mean 1.3% (0.03 Å), and the commonest site was right in all 30 layers, though for I on Ni(100) the lowest structure was a rebuilt one, and not the measured overlayer. It overbound H, O, Cl and I on metals by a mean 12% of the bond to the free atom (0.41 eV in 14 cases, against a mark of 8%), and by 28% in the four with a halogen. On those 14, rev-vdW-DF2 erred by 12% and RPBE by 5%. They take the lowest calculated coverage, which can be below the measured one. In r²SCAN+rVV10, eight changes of a work function, ionisation energy or electron affinity were off by a mean 38% (0.51 eV, against a mark of 25%), and 11 of 12 measured signs were right. The largest error was 87% (2.6 eV), for O on diamond, where the search found a rebuilt layer that the real surface needn't have. No binding energy was checked on a semiconductor. Against nine measured enthalpies of reactions among main-group gases, the bare electronic energies were off by a mean 2% (0.16 eV) in r²SCAN+rVV10, 8% in RPBE, 5% in rev-vdW-DF2 and 2% in HSE06. Against four of tungsten's fluorides, which also lack spin–orbit coupling, r²SCAN+rVV10 overbound by a mean 7% (0.9 eV). Removal energies haven't been checked against measurements, and aren't etch rates. They can jump by several eV between coverages, with how well the hole heals. Of about 1,600 whose remaining atoms another calculation also reached, a fifth were over 10% lower with the rest in its lowest known form. RPBE's removal energies can be far below the others'. In one test each on Si, TiN and HfO₂, relaxing the slabs in RPBE at its own volume raised them by 1, 5 and 19% (up to 0.65 eV), which closed under a fifth of that difference. A second search, twice as hard and from another seed, ended over 0.05 eV a cell above or below the first in 3 of 78 plain overlayers, and in 33 of 76 rebuilt layers. Those 33 differed by a median 3% of the mean reaction energy (0.04 eV), and four by over 10%. On the same structures and one k-point, VASP differed from our DFT code by a mean 0.7% in both 173 reaction energies (0.01 eV) and 100 removal energies (0.03 eV). Lower structures can still have been missed. A rebuilt layer's shift of levels depends on the structure that its search ended in, which all the methods share. In 76 such layers a second search moved it by a mean 22% (0.24 eV) in r²SCAN+rVV10, and by up to 2 eV, with a change of sign. It moved 78 plain overlayers' shifts by a mean 4%, and seven of those by 0.05 to 0.5 eV.", "lowest_structure_in_r²SCAN+rVV10": "Back bonds broken in the cell: 70. Added atoms that lie beneath a neighbour: 12. Atoms other than H, N, O, S and halogens that lie over 1.2 Å from the starting places that they best match: 24 C (up to 2.1 Å) and 36 Si (up to 2.1 Å). With so many moved, another matching of the atoms could give far fewer broken and new bonds. New bonds among the surface's own atoms: 12 C–C and 46 C–Si. The added atoms have parted a group of 24 of its own atoms from the rest, so which atom came from where is unsure.", "reaction_energies_eV (negative is downhill)": [{"reaction": "1/2 O₂(g) → O(surface)", "mean_from_the_starting_surface": {"r²SCAN+rVV10": -3.25, "RPBE": -2.62, "rev-vdW-DF2": -3.13, "HSE06": -3.03}, "methods_on_its_sign": "they agree", "mean_from_6_to_12_in_the_cell": {"r²SCAN+rVV10": -4.11, "RPBE": -3.23, "rev-vdW-DF2": -3.91, "HSE06": -3.81}}, {"reaction": "O(g) → O(surface)", "mean_from_the_starting_surface": {"r²SCAN+rVV10": -6.08, "RPBE": -5.51, "rev-vdW-DF2": -6.21, "HSE06": -5.74}, "methods_on_its_sign": "they agree"}, {"reaction": "H₂O(g) → O(surface) + H₂(g)", "mean_from_the_starting_surface": {"r²SCAN+rVV10": -0.77, "RPBE": -0.26, "rev-vdW-DF2": -0.7, "HSE06": -0.41}, "methods_on_its_sign": "they agree"}], "taking_off_an_atom": {"about": "The energy to take one atom of the surface into the gas, alone or with ligands from within 5 Å. PET-MAD-S ranked up to 12 unlike atoms that have enough within that reach, mostly with only their own and the nearest others, and DFT relaxed what the easiest of those left behind. That had no further search, so each value is an upper bound on its reaction's energy in this cell. A lone atom was taken from a modified site. Bonds and moves are net changes, since a like atom can drop into the hole. Only these products were tried.", "from_this_surface": [{"leaves_as": "Si(g)", "its_unpaired_electrons_in_r²SCAN+rVV10": 2, "energy_eV": {"r²SCAN+rVV10": 12.98, "RPBE": 11.82, "rev-vdW-DF2": 12.53, "HSE06": 12.86}, "methods_on_the_sign": "they agree", "bonds_cut": {"C–Si": 3, "Si–O": 1}, "net_bonds_gained_by_the_rest": {"C–O": 1}, "atoms_tried": 1, "largest_move_of_the_rest_Å": 1.54}, {"leaves_as": "SiO(g)", "its_unpaired_electrons_in_r²SCAN+rVV10": 0, "energy_eV": {"r²SCAN+rVV10": 11.42, "RPBE": 9.74, "rev-vdW-DF2": 10.85, "HSE06": 11.33}, "methods_on_the_sign": "they agree", "bonds_cut": {"C–Si": 3, "Si–O": 1}, "its_ligands": "It had 1 of its 1 ligand already.", "atoms_tried": 1, "largest_move_of_the_rest_Å": 0.5}, {"leaves_as": "CO₂(g)", "its_unpaired_electrons_in_r²SCAN+rVV10": 0, "energy_eV": {"r²SCAN+rVV10": 9.37, "RPBE": 7.11, "rev-vdW-DF2": 8.29, "HSE06": 8.74}, "methods_on_the_sign": "they agree", "bonds_cut": {"Si–O": 4, "C–Si": 3, "C–H": 1}, "net_bonds_gained_by_the_rest": {"Si–Si": 2, "Si–H": 1}, "its_ligands": "It had none of its 2 ligands, and took 2 from other atoms.", "atoms_tried": 1, "largest_move_of_the_rest_Å": 1.01}], "from_the_starting_surface": [{"leaves_as": "Si(g)", "its_unpaired_electrons_in_r²SCAN+rVV10": 2, "energy_eV": {"r²SCAN+rVV10": 12.43, "RPBE": 11.65, "rev-vdW-DF2": 12.36, "HSE06": 12.65}, "methods_on_the_sign": "they agree", "bonds_cut": {"C–Si": 4}, "atoms_tried": 1, "largest_move_of_the_rest_Å": 0.59, "with_the_rest_in_its_lowest_known_form": {"about": "Another calculation reached a lower structure of the remaining atoms, by taking SiH₄ off the surface with added H (4 in the cell). Getting there from this one may take several hops, which weren't calculated.", "energy_eV": {"r²SCAN+rVV10": 11.87, "RPBE": 10.19, "rev-vdW-DF2": 10.94, "HSE06": 11.71}}}]}, "the_modified_layer": {"about": "All in r²SCAN+rVV10, as means over each group. For the surface's own atoms, two numbers are the values before and after the modification. Bonds are judged by distance. A back bond joins two of the starting surface's atoms, other than H and terminal groups, and counts as broken once it's 25% longer or another atom has gone into it. ICOHP (more negative for a stronger covalent bond, and not a bond energy) and the bond order ICOBI come from our DFT code's own, still provisional projection, and compare only between bonds of the same elements. Bader's charges are left out where their basins are in doubt. Löwdin's depend on the projection, and show only trends.", "added_atoms": [{"atoms": "12 O, bonded to 2 Si, with at least one of those over 0.6 Å above it", "height_over_those_Å": 0.0, "Bader_charge_e": -1.7, "Löwdin_charge_e": -0.81, "O–Si": {"length_Å": 1.624, "ICOHP_eV": -8.94, "ICOBI": 0.76}}], "lowest_and_highest_added_atom_over_the_starting_top_Å": [-2.22, -2.22], "mean_distance_to_the_nearest_like_added_atom_Å": {"O": 3.07}, "the_surface's_atoms": [{"atoms": "24 Si, bonded to 1 O of the added atoms", "rise_Å": 0.74, "Bader_charge_e": [2.9, 3.05], "change_of_Löwdin_charge_e": 0.24, "back_bonds_an_atom": {"before": 4.0, "kept": 2.2, "broken": 1.8, "new": {"C": 0.8}}, "kept_back_bonds": {"to": "C", "length_Å": [1.878, 1.87], "ICOHP_eV": [-7.24, -7.31], "ICOBI": [0.834, 0.812]}}], "broken_back_bonds_in_the_cell": 70}, "levels_eV": {"about": "The edges are the highest filled and lowest empty levels on the mesh, from the vacuum over the top face. The whole slab's are often states of its untreated back, so the upper half's take only levels with a third or more of their weight above about the starting slab's middle, and can jump by 1 eV or more as a level crosses that share. They are a thin slab's, which may be surface states, and aren't the bulk's ionisation energy or electron affinity.", "edges": {"r²SCAN+rVV10": {"before": {"whole_slab": [-4.09, -1.16], "upper_half": [-4.09, -1.16]}, "after": {"whole_slab": [-3.03, -0.77], "upper_half": [-4.41, -0.4]}}, "HSE06": {"before": {"whole_slab": [-4.46, -0.96], "upper_half": [-4.46, -0.96]}, "after": {"whole_slab": [-3.42, -0.57], "upper_half": [-4.85, -0.57]}}}, "rise_of_the_vacuum_level_over_the_held_atoms'_potential": {"r²SCAN+rVV10": 0.23, "RPBE": 0.23, "rev-vdW-DF2": 0.21, "HSE06": 0.23}}, "other_structures": {"others_that_r²SCAN+rVV10_relaxed_to_within_0.01_to_0.2_eV_a_cell": 0}, "structure": {"about": "Relaxed in r²SCAN+rVV10, in Cartesian Å, and without its 60 deepest atoms.", "cell": [[10.652, 0.0, 0.0], [-5.326, 9.225, 0.0], [0.0, 0.0, 30.0]], "added": ["O 8.88 3.07 10.52", "O -1.78 6.15 10.52", "O 0.89 1.54 10.52", "O 0.89 4.61 10.52", "O -1.78 9.22 10.52", "O 3.55 3.07 10.52", "O 3.55 6.15 10.52", "O 0.89 7.69 10.52", "O 6.21 1.54 10.52", "O 6.21 4.61 10.52", "O 3.55 9.22 10.52", "O 6.21 7.69 10.52"], "others": ["H 9.76 1.54 13.81", "H -0.89 4.61 13.81", "H 1.78 3.07 13.81", "H 1.78 6.15 13.81", "H 1.78 9.22 13.81", "H 4.44 1.54 13.81", "H 4.44 4.61 13.81", "H 4.44 7.69 13.81", "H 7.10 3.07 13.81", "H 7.10 6.15 13.81", "H -3.55 9.22 13.81", "H -0.89 7.69 13.81", "C 7.10 6.15 12.71", "C -3.55 9.22 12.71", "C 9.76 1.54 12.71", "C -0.89 4.61 12.71", "C -0.89 7.69 12.71", "C 1.78 3.07 12.71", "C 1.78 6.15 12.71", "C 1.78 9.22 12.71", "C 4.44 1.54 12.71", "C 4.44 4.61 12.71", "C 4.44 7.69 12.71", "C 7.10 3.07 12.71", "Si -1.78 6.15 12.14", "Si -1.78 9.22 12.14", "Si 0.89 1.54 12.14", "Si 0.89 4.61 12.14", "Si 0.89 7.69 12.14", "Si 3.55 3.07 12.14", "Si 3.55 6.15 12.14", "Si 3.55 9.22 12.14", "Si 6.21 1.54 12.14", "Si 6.21 4.61 12.14", "Si 6.21 7.69 12.14", "Si 8.88 3.07 12.14", "Si 8.88 3.07 8.89", "Si -1.78 6.15 8.89", "Si 6.21 7.69 8.89", "Si 0.89 1.54 8.89", "Si 0.89 4.61 8.89", "Si -1.78 9.22 8.89", "Si 3.55 3.07 8.89", "Si 3.55 6.15 8.89", "Si 0.89 7.69 8.89", "Si 6.21 1.54 8.89", "Si 6.21 4.61 8.89", "Si 3.55 9.22 8.89", "C -0.89 4.61 8.29", "C -0.89 7.69 8.29", "C -3.55 9.22 8.29", "C 1.78 3.07 8.29", "C 1.78 6.15 8.29", "C 4.44 1.54 8.29", "C 4.44 4.61 8.29", "C 4.44 7.69 8.29", "C 1.78 9.22 8.29", "C 7.10 3.07 8.29", "C 7.10 6.15 8.29", "C 9.76 1.54 8.29"]}, "run_times": ["r²SCAN+rVV10 relaxation of the starting surface in our DFT code, with other functionals' single points (120 atoms): 1,054 s on 16 vCPUs (Intel Xeon).", "r²SCAN+rVV10 relaxations of a gas in our DFT code, with other functionals' single points, 7 runs (1 to 3 atoms): 29 to 800 s each on 8 vCPUs (AMD EPYC).", "relaxations with the treatment undone, on the learned potential PET-MAD-S (1.6): 25 s on 16 vCPUs (AMD EPYC).", "r²SCAN+rVV10 relaxations of the surfaces that products leave behind, in our DFT code, with other functionals' single points, 2 runs (119 to 130 atoms): 2,658 to 9,982 s each on 16 vCPUs (AMD EPYC, Intel Xeon).", "HSE06 single points in our DFT code, from r²SCAN+rVV10's states, 2 runs (120 to 132 atoms): 54 to 107 s each on one H100.", "basin hopping on the learned potentials PET-MAD-XS and PET-MAD-S (1.6), 3 runs (132 atoms): 3,342 to 7,170 s each on 16 vCPUs (AMD EPYC).", "random changes to structures, with no calculation: 11 s on 4 vCPUs (Intel Xeon).", "relaxations with a learned potential, and not DFT, 2 runs (132 atoms): 2 to 23 s each on one shared H100.", "r²SCAN+rVV10 relaxations of a coverage's candidates in our DFT code, with other functionals' single points (132 atoms): 878 s on 16 vCPUs (AMD EPYC)."]}